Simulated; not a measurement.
{"formula": "Ti2Pt2Cu2InAl", "space_group": "P-4m2", "property": "Bader charges", "method": {"name": "r²SCAN, with Bader's analysis of the density", "program": "our DFT code", "known_error": "In our tests on over 100 crystals, our DFT code's and VASP's mean charges of an element differed by 0.01 e in the median, and by about 0.3 e at most, in perchlorates, where our DFT code's match a calculation with all the electrons."}, "notes": ["Sites are numbered by element in the order of the structure's list, and are given only where an element's atoms differ by 0.05 e or more.", "A Bader charge is not an oxidation state: in a salt it's usually smaller, and in an alloy it also counts how the atoms share the space.", "Our own script averages the atoms' charges, and gives any maximum of the density on a bond between two like atoms of a non-metal or metalloid to those atoms.", "Electrons between the atoms, as in an electride, count as an atom's unless the density has a maximum there.", "The values leave out spin–orbit coupling."], "structure": {"cell": {"a": 4.341, "c": 6.388}, "sites": [["Ti", "1a", 0, 0, 0], ["Ti", "1c", 0.5, 0.5, 0.5], ["Pt", "2g", 0, 0.5, 0.271], ["Cu", "2g", 0, 0.5, 0.7305], ["In", "1b", 0.5, 0.5, 0], ["Al", "1d", 0, 0, 0.5]], "relaxed_in": "r²SCAN", "starting_structure": "a calculated one from the Open Quantum Materials Database"}, "values": {"mean_charges_e": {"Ti": 1.49, "Pt": -2.17, "Cu": -0.41, "In": 0.34, "Al": 1.87}, "charges_of_unlike_sites_e": {"Ti1": 1.46, "Ti2": 1.51}, "mean_basin_volumes_Å3": {"Ti": 9.9, "Pt": 24.6, "Cu": 14.3, "In": 16.6, "Al": 6.4}}, "ground_state": {"method": "r²SCAN", "program": "our DFT code", "energy_above_hull_meV_per_atom": 6, "magnetic_order": "none"}, "run_times": {"this_property": ["Our DFT code, r²SCAN single point with Bader charges (8 atoms, 720 k-points): 43 s on 4 vCPUs (AMD EPYC)."]}}